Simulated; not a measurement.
{"formula": "Cs3U2O6(PO4)", "space_group": "C2/c", "property": "surface energy and band edges", "of": {"face": "(1 1 1)", "terminations": ["Cs, with O at 0.27 Å and O at 0.61 Å beneath it as cut", "CsO, with 2 O at 0.67 Å beneath it as cut"]}, "method": {"name": "r²SCAN on a slab", "program": "dft"}, "notes": ["The cut isn't flat, but goes round some atoms.", "The cut breaks 16.9 Cs–O (3.00 to 3.72 Å) and 3.4 U–O (2.16 to 2.41 Å) bonds per nm², for the two new faces together.", "The slab's two sides differ, so its energy and stress are their means, and any pair of numbers is in the order of the terminations.", "The slab is bare and stoichiometric. A learned potential (PET-OMat) chose its cut.", "The values leave out spin–orbit coupling.", "The remaining notes are on the crystal's structure and ground state.", "Where empty 5f levels set the gap, that in r²SCAN can be far narrower than a hybrid functional's, and we haven't tested it against measurement.", "With spin–orbit coupling a gap in r²SCAN is usually too narrow, so it needn't be nearer the real one than the gap without."], "caution": "Some of these results are doubtful; see the notes after them.", "structure": {"cell": {"a": 13.662, "b": 8.174, "c": 12.469, "beta": 114.49}, "sites": [["Cs", "4a", 0, 0, 0], ["Cs", "8f", 0.2027, 0.2117, 0.3179], ["U", "4b", 0, 0.5, 0], ["U", "4c", 0.25, 0.25, 0], ["P", "4e", 0, 0.737, 0.25], ["O", "8f", 0.0422, 0.3683, 0.676], ["O", "8f", 0.0695, 0.3331, 0.4577], ["O", "8f", 0.0936, 0.1546, 0.8334], ["O", "8f", 0.1477, 0.3606, 0.0708], ["O", "8f", 0.2427, 0.057, 0.0735]], "relaxed_in": "r²SCAN", "starting_structure": "a calculated one from the Materials Project", "slab": {"atoms": 96, "thickness_A": 16.0, "surface_cell": {"a": 7.96, "b": 14.91, "gamma": 89.1}}}, "values": {"mean_surface_energy_J_per_m2": null, "ionisation_energy_eV": null, "electron_affinity_eV": null}, "ground_state": {"method": "r²SCAN", "program": "dft", "energy_above_hull_meV_per_atom": 0, "magnetic_order": "none"}, "notes_on_the_results": {"notes": ["As cut, the slab has an electric field inside, from a polar cut or from charge that passes between its sides, and it wasn't relaxed. Another termination of this face needn't have one. Such a field tilts a slab's levels, and makes its energy depend on its thickness. So its figures are unreliable, and none is given as a value."], "on_the_method": {"known_error": "None applies, since it gives no value."}}, "run_times": {"this_property": ["The learned potential PET-OMat, first guess at the structure, which DFT may not use (32 atoms): 11 s on 4 vCPUs (AMD EPYC).", "The learned potential PET-OMat, screening and relaxations of candidate slabs, 5 runs (at most 128 atoms): from 2.2 min (1 face) to 17 min (13 faces) on 16 vCPUs (Intel Xeon), summing to 36 min.", "r²SCAN single point, 30 runs: from 12 s (32 atoms, 3×3×3 k-mesh) to 6.8 min (96 atoms, 35 k-points, cell with vacuum) on 16 vCPUs (AMD EPYC), summing to 69 min.", "r²SCAN single point, 3 runs (32 atoms, 24 k-points): 29 to 46 s each on 4 vCPUs, summing to 1.8 min.", "r²SCAN single point, 2 runs (192 atoms, 20 k-points, cell with vacuum): 12 to 13 min each on 32 vCPUs (AMD EPYC).", "r²SCAN relaxation in a fixed cell, 4 runs (4 k-points, cell with vacuum): from 60 s (64 atoms, 7 steps) to 7.4 min (192 atoms, 7 steps) on 16 vCPUs (AMD EPYC), summing to 14 min.", "r²SCAN single point with band energies, 2 runs (bands at 14 k-points, cell with vacuum): 2.0 min (96 atoms, 6 k-points) and 9.3 min (192 atoms, 4 k-points) on 16 vCPUs (AMD EPYC).", "r²SCAN single point with band energies, 2 runs (32 atoms, bands at 1 k-point): 17 s (15 k-points) and 20 s (18 k-points) on 4 vCPUs (AMD EPYC).", "HSE06 single point with band energies (32 atoms, 18 k-points, bands at 5 k-points): 3.8 min on 32 vCPUs (AMD EPYC).", "HSE06 single point (64 atoms, 2 k-points, cell with vacuum): 13 min on 16 vCPUs (AMD EPYC).", "HSE06 single point, out of memory (128 atoms, 4 k-points, cell with vacuum): 23 s on 16 vCPUs (AMD EPYC).", "Together these used 54 vCPU-hours.", "These runs were for 8 cuts of its faces together."]}}